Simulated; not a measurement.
{"formula": "In4GeSb2Te", "space_group": "I-42m", "property": "phonon spectrum", "method": {"name": "harmonic phonons by finite displacements in r²SCAN+rVV10", "program": "The DFT code for the forces and phonopy 4.13 for the interpolation, with our own scripts for the force constants and sums", "known_error": "In our tests of r²SCAN on insulators without moments, the highest optical frequency at Γ, without any longitudinal shift, was typically 1.3% from the measured one (91 crystals) and the entropy at 298 K 1.2% (62), with nine in ten within about 6 and 4%, but one soft polar mode was 30% too low."}, "notes": ["The force constants are from frozen waves at 4 distinct wavevectors, on a superlattice that is at least 12 Å across.", "The band gap in r²SCAN+rVV10 is too small for Born charges, so the LO–TO splitting is left out near Γ, and the top of each band of modes may be too low. So may the highest frequency, and any gap between the bands may be too wide or not be real.", "The sums over the modes are given whether or not the crystal survives to each temperature, and leave out anharmonicity and thermal expansion.", "An instability between the calculated wavevectors could be missed, as could a weak one to a uniform strain.", "The Debye temperature is that of a Debye spectrum with the same mean frequency, and can lie far from the usual one, which rests on the sound waves.", "The dispersion's lines are in the reciprocal axes of the conventional cell, and run from Γ up to the wave that doubles the primitive cell. A point with * is interpolated, which is least sure for the lowest branches, and can make a real mode imaginary. Without the LO–TO splitting, its longitudinal modes may be too low at ζ = 0, and any interpolated point is less sure.", "Wavevectors q are in the reciprocal axes of the conventional cell.", "The values leave out spin–orbit coupling.", "The remaining notes are on the crystal's structure and ground state.", "Without spin–orbit coupling, a narrow gap in r²SCAN+rVV10 of a compound of Sb, Te, Hg or Tl can be too wide as well as too narrow.", "With spin–orbit coupling a gap in r²SCAN+rVV10 is usually too narrow, so it needn't be nearer the real one than the gap without."], "caution": "Some of these results are doubtful; see the notes after them.", "values": {"has_imaginary_modes": false, "highest_frequency_cm-1": 236, "optical_frequencies_at_gamma_cm-1": [38, 38, 54, 54, 60, 65, 122, 122, 123, 124, 136, 155, 155, 160, 160, 174, 176, 176, 221, 221, 232], "frequencies_at_zone_boundary_cm-1": {"q = (1/2, 1/2, 0)": [29, 32, 34, 34, 40, 42, 59, 59, 100, 105, 119, 126, 136, 138, 138, 160, 166, 170, 174, 176, 177, 216, 221, 233], "q = (0, 0, 1)": [35, 35, 38, 38, 38, 43, 44, 44, 82, 87, 126, 126, 138, 145, 154, 157, 157, 174, 174, 174, 187, 217, 217, 236], "q = (1/2, 0, 1/2)": [38, 42, 45, 46, 51, 51, 61, 62, 87, 89, 113, 114, 127, 138, 140, 153, 161, 174, 177, 178, 181, 219, 220, 231]}, "dispersion_cm-1": {"(ζ, 0, 0)": {"ζ = 0": [0, 0, 0, 38, 38, 54, 54, 60, 65, 122, 122, 123, 124, 136, 155, 155, 159, 160, 174, 176, 176, 221, 221, 232], "ζ = 1/4*": [22, 29, 42, 42, 48, 48, 52, 60, 64, 111, 118, 121, 132, 133, 147, 155, 159, 164, 176, 178, 178, 220, 221, 231], "ζ = 1/2*": [39, 43, 44, 45, 45, 57, 60, 62, 82, 97, 104, 120, 132, 133, 141, 152, 163, 174, 178, 178, 180, 218, 220, 231], "ζ = 3/4*": [39, 42, 42, 43, 45, 47, 51, 51, 85, 90, 115, 124, 135, 139, 143, 155, 167, 175, 176, 176, 183, 217, 218, 234], "ζ = 1": [35, 35, 38, 38, 38, 43, 44, 44, 82, 87, 126, 126, 138, 145, 154, 157, 157, 174, 174, 174, 187, 217, 217, 236]}, "(ζ, ζ, 0)": {"ζ = 0": [0, 0, 0, 38, 38, 54, 54, 60, 65, 122, 122, 123, 124, 136, 155, 155, 159, 160, 174, 176, 176, 221, 221, 232], "ζ = 1/8*": [16, 18, 32, 39, 45, 50, 51, 60, 64, 115, 122, 122, 129, 134, 151, 158, 159, 160, 175, 176, 178, 220, 221, 232], "ζ = 1/4*": [28, 35, 40, 44, 44, 54, 56, 59, 62, 112, 119, 123, 132, 132, 143, 159, 161, 163, 175, 177, 180, 219, 222, 232], "ζ = 3/8*": [34, 36, 36, 40, 43, 44, 52, 60, 84, 114, 117, 126, 135, 135, 137, 160, 164, 167, 174, 177, 178, 217, 222, 233], "ζ = 1/2": [29, 32, 34, 34, 40, 42, 59, 59, 100, 105, 119, 126, 136, 138, 138, 160, 166, 170, 174, 176, 177, 216, 221, 233]}, "(0, 0, ζ)": {"ζ = 0": [0, 0, 0, 38, 38, 54, 54, 60, 65, 122, 122, 123, 124, 136, 155, 155, 159, 160, 174, 176, 176, 221, 221, 232], "ζ = 1/4*": [11, 11, 23, 39, 39, 52, 52, 56, 61, 121, 123, 123, 127, 139, 149, 155, 155, 170, 174, 176, 176, 220, 220, 233], "ζ = 1/2*": [22, 22, 40, 40, 44, 48, 48, 49, 54, 114, 125, 125, 133, 144, 145, 156, 156, 174, 175, 175, 179, 219, 219, 234], "ζ = 3/4*": [31, 31, 39, 39, 41, 45, 45, 46, 66, 101, 126, 126, 137, 144, 151, 157, 157, 174, 174, 174, 185, 217, 217, 235], "ζ = 1": [35, 35, 38, 38, 38, 43, 44, 44, 82, 87, 126, 126, 138, 145, 154, 157, 157, 174, 174, 174, 187, 217, 217, 236]}}, "density_of_states": {"bin_width_cm-1": 20, "percent_of_modes": [0, 9, 23, 3, 3, 9, 12, 7, 19, 2, 6, 7]}, "mean_frequency_cm-1": 120, "mean_frequency_by_element_cm-1": {"In": 111, "Ge": 172, "Sb": 122, "Te": 101}, "debye_temperature_of_the_mean_frequency_K": 230, "widest_gap_cm-1": 30, "branch_groups": [{"branches": 21, "range_cm-1": [0, 187], "kinetic_energy_percent": {"In": 52, "Sb": 28, "Te": 14}}, {"branches": 2, "range_cm-1": [217, 222], "kinetic_energy_percent": {"Ge": 62, "In": 35}}, {"branches": 1, "range_cm-1": [231, 236], "kinetic_energy_percent": {"Ge": 67, "In": 32}}], "zero_point_energy_meV_per_atom": 22.3, "vibrational_free_energy_meV_per_atom": {"50 K": 21, "100 K": 13, "200 K": -15, "298 K": -55, "600 K": -221, "1000 K": -500}, "vibrational_entropy_J_per_K_mol_atoms": {"50 K": 8.5, "100 K": 19.3, "200 K": 34.1, "298 K": 43.5, "600 K": 60.6, "1000 K": 73.3}, "isochoric_heat_capacity_J_per_K_mol_atoms": {"50 K": 11.6, "100 K": 19.0, "200 K": 23.1, "298 K": 24.1, "600 K": 24.7, "1000 K": 24.9}, "isochoric_specific_heat_at_298_K_J_per_g_K": 0.213, "mean_on_site_force_constant_N_per_m": {"In": 109, "Ge": 150, "Sb": 132, "Te": 87}, "rms_displacement_along_one_axis_at_298_K_Å": {"In": 0.129, "Ge": 0.121, "Sb": 0.118, "Te": 0.114}, "rms_displacement_along_one_axis_at_0_K_Å": {"In": 0.044, "Ge": 0.046, "Sb": 0.041, "Te": 0.041}, "rms_displacement_by_axis_at_298_K_Å": {"In": {"c": 0.129, "perpendicular to c": 0.129}, "Ge": {"c": 0.119, "perpendicular to c": 0.122}, "Sb": {"c": 0.117, "perpendicular to c": 0.118}, "Te": {"c": 0.116, "perpendicular to c": 0.113}}}, "structure": {"cell": {"a": 6.442, "c": 12.903}, "sites": [["In", "8i", 0.2283, 0.2283, 0.1225], ["Ge", "2a", 0, 0, 0], ["Sb", "4d", 0, 0.5, 0.25], ["Te", "2b", 0, 0, 0.5]], "relaxed_in": "r²SCAN+rVV10", "starting_structure": "a calculated one from the Materials Project"}, "ground_state": {"method": "r²SCAN+rVV10", "program": "dft", "energy_above_hull_meV_per_atom": 6, "magnetic_order": "none"}, "notes_on_the_results": {"notes": ["With so small a gap the electrons are smeared by 0.15 eV, as a metal's are, which can put some of them across it.", "The zone's boundary is listed only where a wave doubles the cell. The softest mode there has 52% of its kinetic energy on In and 48% on Sb, and moves the atoms mostly perpendicular to c."]}, "run_times": {"this_property": ["r²SCAN+rVV10 single point (8 atoms, 8×8×8 k-mesh): 70 s on 4 vCPUs (AMD EPYC).", "r²SCAN+rVV10 single point, 34 runs: from 30 s (8 atoms, 8×8×8 k-mesh) to 1.9 min (16 atoms, 256 k-points) on 16 vCPUs (AMD EPYC), summing to 36 min.", "phonopy, phonon spectrum and thermal properties from given force constants (8 atoms): 2 s on 4 vCPUs (AMD EPYC).", "phonopy, phonon density of states from given force constants (8 atoms): 2 s on 4 vCPUs (AMD EPYC).", "phonopy, phonon dispersion from given force constants (8 atoms): 2 s on 4 vCPUs (AMD EPYC).", "Together these used 9.7 vCPU-hours."]}}